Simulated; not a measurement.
{"formula": "Li3MnV(P2O7)2", "space_group": "P1", "property": "orbital make-up of the electronic states", "method": {"name": "r²SCAN+U (U = 1.7 eV on Mn and 1 eV on V), with Löwdin's projections of the states", "program": "our DFT code", "known_error": "In our tests on eleven compounds of Cr to Ni, VASP's U, which acts on other orbitals than our DFT code's, gave the d states 1 to 9 points more of the valence edge, in one made the lowest empty state another band's, and moved the d states' centre up by up to 0.4 eV and the anion's p down by up to 0.6 in the five where those were compared, while another choice of orbitals often changes a share by 10 to 60% of itself."}, "notes": ["Our DFT code projects the states on free atoms' orbitals, made orthogonal by Löwdin's method, and our own script averages over energy, so counts and shares are approximate.", "A shell's centre is the mean energy of the middle 80% of its filled states, over all its element's atoms, and its marks are the means around their 10% and 90% points. Its count includes its share of the bonds, so a formally empty shell has one too.", "Energies are from the valence-band top, and states are counted down to −12 eV. A shell may have gaps between its marks, so its centre is a mean and needn't be a level. Weight in a distant band can pull a mark far out, and the centre too.", "The U lowers the filled states of the shell that it acts on and raises the empty ones, so these figures depend on its size.", "The shares of the highest filled and the lowest empty state are means over any states that are degenerate with them. Those within 0.3 eV can differ, since a flatter band nearby can outweigh that state.", "The rest of the states lies in shells that aren't named, such as most elements' outer s, or in no orbital, as between the atoms. Most metals' empty p shells aren't projected on, so their neighbours' counts and shares take in part of that weight.", "The remaining notes are on the crystal's structure and ground state.", "In our tests on oxides, the gap in r²SCAN with a U missed measured ones by 0.5 eV on average, and was about as often too wide as too narrow.", "r²SCAN+U can choose the wrong magnetic order, or give one to a crystal that really has none."], "caution": "Some of these results are doubtful; see the notes after them.", "values": {"filled_shells": {"Mn 3d": {"electrons_per_atom": 5.2, "centre_eV": -2.07, "lower_mark_eV": -5.0, "upper_mark_eV": -0.3}, "V 3d": {"electrons_per_atom": 3.0, "centre_eV": -2.21, "lower_mark_eV": -7.0, "upper_mark_eV": -0.1}, "P 3p": {"electrons_per_atom": 1.1, "centre_eV": -6.8, "lower_mark_eV": -10.2, "upper_mark_eV": -3.9}, "O 2p": {"electrons_per_atom": 5.1, "centre_eV": -4.45, "lower_mark_eV": -8.0, "upper_mark_eV": -2.2}}, "shares_within_0.3_eV_of_the_valence_band_top_percent": {"V 3d": 56, "O 2p": 25, "Mn 3d": 15, "P 3p": 1, "the rest": 3}, "shares_within_0.3_eV_of_the_conduction_band_bottom_percent": {"V 3d": 85, "O 2p": 12, "P 3p": 1, "the rest": 2}, "shares_of_the_highest_filled_state_percent": {"V 3d": 59, "O 2p": 30, "Mn 3d": 8, "the rest": 2}, "shares_of_the_lowest_empty_state_percent": {"V 3d": 85, "O 2p": 11, "P 3p": 1, "the rest": 2}, "other_spins_edge_below_the_valence_band_top_eV": 1.59, "other_spins_edge_above_the_conduction_band_bottom_eV": 1.28, "top_and_bottom_have_opposite_spins": false}, "structure": {"cell": {"a": 4.972, "b": 7.026, "c": 8.226, "alpha": 89.25, "beta": 89.84, "gamma": 70.79}, "sites": [["Li", "1a", 0, 0, 0], ["Li", "1a", 0.1054, 0.5652, 0.6891], ["Li", "1a", 0.4577, 0.2455, 0.1962], ["Mn", "1a", 0.477, 0.1735, 0.8209], ["V", "1a", 0.0635, 0.6277, 0.3412], ["P", "1a", 0.0607, 0.9834, 0.6166], ["P", "1a", 0.4815, 0.816, 0.1348], ["P", "1a", 0.6777, 0.3819, 0.5149], ["P", "1a", 0.8825, 0.4285, 0.022], ["O", "1a", 0.0512, 0.4247, 0.1786], ["O", "1a", 0.0708, 0.4074, 0.875], ["O", "1a", 0.1163, 0.7842, 0.5286], ["O", "1a", 0.1967, 0.7836, 0.1702], ["O", "1a", 0.3224, 0.0411, 0.6373], ["O", "1a", 0.4061, 0.0159, 0.0412], ["O", "1a", 0.4784, 0.4312, 0.3682], ["O", "1a", 0.5203, 0.4137, 0.6749], ["O", "1a", 0.6468, 0.648, 0.0061], ["O", "1a", 0.6671, 0.8078, 0.2798], ["O", "1a", 0.7303, 0.2727, 0.0321], ["O", "1a", 0.8435, 0.1449, 0.4957], ["O", "1a", 0.9044, 0.4852, 0.5095], ["O", "1a", 0.9076, 0.9767, 0.7773]], "relaxed_in": "r²SCAN+U (U = 1.7 eV on Mn and 1 eV on V)", "starting_structure": "a calculated one from the Materials Project"}, "ground_state": {"method": "r²SCAN+U", "program": "our DFT code", "energy_above_hull_meV_per_atom": 13, "magnetic_order": "ferromagnetic", "kind_of_order_is_decided_in_this_method": false}, "notes_on_the_results": {"notes": ["What a shell has below the lowest energy that is counted, as in the 2s bands of N, O and F, is left out, so its count can be short. That limit may run through a band here, so the marks and centres of P 3p may depend on it.", "The remaining notes are on the crystal's structure and ground state.", "The magnetic order is undecided, since the lowest states are too close to rank with confidence.", "The gap depends on the order: in r²SCAN+U and on the same k-points, another state, with opposed spins and no net moment, has a gap that is 0.11 eV wider.", "The electrons with a U may settle in several states, and this is the lowest that a search found in this cell."]}, "run_times": {"this_property": ["Our DFT code, r²SCAN+U single point with density of states (23 atoms, 72 k-points, 756-point k-mesh for the density of states, spin-polarised): 8.2 min on 16 vCPUs (Intel Xeon)."]}}